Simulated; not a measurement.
{"formula": "Rh2SbO6", "space_group": "P4_2/mnm", "property": "magnetic moments under pressure", "method": {"name": "r²SCAN, from cells of slightly less and more volume with the shape and atoms relaxed, at 0 K", "program": "dft", "known_error": "In our tests of r²SCAN on three strongly magnetic metals, the net moment's fall with pressure was within 12% of the measured one in two of them, but three times too small in YFe₂, and in 29 crystals whose d ln m/d ln V was 1 or more, another meta-GGA found no magnetic order in half, and typically differed by a factor of two in the rest."}, "notes": ["The values leave out spin–orbit coupling.", "The remaining notes are on the crystal's structure and ground state.", "Without a U, r²SCAN can turn an insulating oxide or halide with moments into a metal.", "r²SCAN can give a metal moments that are too large, or that the real one lacks, and can choose the wrong order."], "values": {"log_moment_slope_with_log_volume": 0.25, "hydrostatic_bulk_modulus_GPa": 241}, "structure": {"cell": {"a": 4.571, "c": 9.368}, "sites": [["Rh", "4e", 0, 0, 0.3322], ["Sb", "2a", 0, 0, 0], ["O", "4f", 0.3071, 0.3071, 0], ["O", "8j", 0.3063, 0.3063, 0.3341]], "relaxed_in": "r²SCAN", "starting_structure": "a calculated one from the Alexandria database"}, "ground_state": {"method": "r²SCAN", "program": "dft", "energy_above_hull_meV_per_atom": 6, "magnetic_order": "ferromagnetic"}, "notes_on_the_results": {"notes": ["With 2% less and more volume (steps of 0.02 in ln V), and the shape and atoms relaxed, in the same magnetic order, the pressure changes by +5.06 and −4.59 GPa, which is a bulk modulus of 241 GPa. Each 1% of volume changes a by 0.40% and c by 0.20%.", "The integral of the spin density's size, which is 0.12 μB per atom, changes by −0.58% when squeezed and by +0.41% when stretched, so d ln m/d ln V is 0.25. The net moment changes by −0.004 and +0.002 μB per formula unit."]}, "run_times": {"this_property": ["r²SCAN relaxation in a fixed cell, 5 runs (18 atoms, 486 k-points, spin-polarised): from 15 s (2 steps) to 71 s (4 steps) on 16 vCPUs, summing to 2.3 min."]}}